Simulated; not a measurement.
{"formula": "YSc", "space_group": "Cm", "property": "magnetic ground state among collinear orders", "method": {"name": "r²SCAN", "program": "dft", "known_error": "On metals with no moment on V to Ni or in an f shell in our tests, it told rightly whether a magnet has a net moment or is an antiferromagnet in 4 of 7, gave moments to 7 of 18 that have no magnetic order, and made weak magnets' moments several times too large. Its competing phases and elements may have used any of our builds. Put on one zero, their energies agreed within 0.13 meV per atom in nine of ten, but about one magnetic run in fifty ended in another state."}, "notes": ["The moments are spins alone, and a site's is that within a sphere whose radius is about 0.4 of its atom's shortest bond.", "A label such as Y1 counts that element's sites, in the structure's order.", "r²SCAN can give a metal moments that are too large, or that the real one lacks, and can choose the wrong order."], "caution": "Some of these results are doubtful; see the notes after them.", "structure": {"cell": {"a": 12.558, "b": 3.5, "c": 8.198, "beta": 104.33}, "sites": [["Y", "2a", 0, 0, 0], ["Y", "2a", 0.0482, 0, 0.6092], ["Y", "2a", 0.369, 0, 0.2786], ["Sc", "2a", 0.3162, 0, 0.6701], ["Sc", "2a", 0.6569, 0, 0.3402], ["Sc", "2a", 0.7188, 0, 0.9407]], "relaxed_in": "r²SCAN", "starting_structure": "a calculated one from the Alexandria database"}, "values": {"magnetic_order": "antiferromagnetic", "kind_of_order_is_decided_in_this_method": false, "net_moment_μB_per_formula_unit": 0.0, "site_moments_μB": {"Y1": [0.3, -0.3], "Y2": [0.2, -0.2], "Y3": [0.28, -0.28], "Sc1": [0.28, -0.28], "Sc2": [0.23, -0.23], "Sc3": [0.17, -0.17]}, "list_of_orders": [{"order": "parallel spins (0.5 μB on Sc)", "energy_meV_per_magnetic_atom": 0}, {"order": "the ground state's order (spins opposed in none of the Sc1–Sc3 pairs at 3.36 Å, all of the Sc1–Y2 pairs at 3.37 Å, all of the Sc2–Y3 pairs at 3.38 Å, all of the Sc1–Sc2 pairs at 3.41 Å, none of the Y1–Y2 pairs at 3.43 Å and none at 4.88 Å)", "energy_meV_per_magnetic_atom": 1.1}, {"order": "spins opposed in none of the Sc1–Y2 pairs at 3.37 Å, none of the Sc2–Y3 pairs at 3.38 Å, all of the Sc1–Sc2 pairs at 3.41 Å, all of the Y1–Y2 pairs at 3.43 Å and all at 4.88 Å (0.2 μB on only 2/3 of the Sc)", "energy_meV_per_magnetic_atom": 1.5}, {"order": "spins opposed in all of the Sc1–Sc3 pairs at 3.36 Å, all of the Sc1–Y2 pairs at 3.37 Å, none of the Sc2–Y3 pairs at 3.38 Å, none of the Sc1–Sc2 pairs at 3.41 Å, none of the Y1–Y2 pairs at 3.43 Å and 1/3 at 4.88 Å (0.4 μB on Sc)", "energy_meV_per_magnetic_atom": 6.1}]}, "ground_state": {"method": "r²SCAN", "program": "dft", "energy_above_hull_meV_per_atom": 42}, "notes_on_the_results": {"notes": ["By their coarse meshes of k-points, the list's energies can be several meV off.", "Another structure of this formula, one from Alexandria in space group Pmma, lies 11 meV per atom below the crystal.", "The magnetic order is undecided, since the lowest states are too close to rank with confidence. One of them has a net moment of 1.4 μB per formula unit, and the values are for another. Spins are opposed in all of the Sc1–Y2 pairs at 3.28 Å and in none of the Sc1–Sc3 pairs at 3.29 Å.", "This is the lowest state found from 49 collinear starts. The list's distances and energies, per Y or Sc atom, are from rougher runs with fewer k-points, on the structure relaxed from parallel spins. With the two compared states relaxed and with the full k-points, this state lies 3.5 meV per Y or Sc atom below parallel spins. The list leaves out further states, from +3.0 up."]}}